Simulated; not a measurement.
{"formula": "NaTl2Ni2F7", "space_group": "I4/mmm", "property": "refractive index and optical absorption", "method": {"name": "r²SCAN+U by independent particles, moved to HSE06's gap, without excitons, local fields, phonons or spin–orbit coupling", "program": "dft", "known_error": "We have no test on magnets, and in our tests on 54 other crystals with direct gaps over 1.2 eV, it missed the refractive index measured below the gap by 3% on average."}, "notes": ["In a magnet one shift for all transitions is crude, and those within an ion's own shell, which colour many such crystals, are missing.", "Spin–orbit coupling, which is left out, narrows the band gap by an estimated 0.21 eV, and may move the onsets by as much.", "The onsets share the error of HSE06's gap. In our tests on 44 magnetic insulators of 3d metals, HSE06 missed the measured gap, mostly an edge of absorption, by 0.7 eV on average, and was usually too wide.", "The remaining notes are on the crystal's structure and ground state.", "In our tests on five chlorides and bromides, the gap in r²SCAN with a U was up to 1.5 eV too narrow. We have tested no fluoride, whose gap may be several eV too narrow.", "With spin–orbit coupling a gap in r²SCAN+U is usually too narrow, so it needn't be nearer the real one than the gap without.", "r²SCAN+U can choose the wrong magnetic order, or give one to a crystal that really has none."], "caution": "Some of these results are doubtful; see the notes after them.", "structure": {"cell": {"a": 3.999, "c": 21.936}, "sites": [["Na", "2a", 0, 0, 0], ["Tl", "4e", 0, 0, 0.1837], ["Ni", "4e", 0, 0, 0.4106], ["F", "2b", 0, 0, 0.5], ["F", "4e", 0, 0, 0.3198], ["F", "8g", 0, 0.5, 0.0861]], "relaxed_in": "r²SCAN+U (U = 2.4 eV on Ni)", "starting_structure": "a calculated one from the Alexandria database"}, "values": {"refractive_index_at_long_wavelengths": 1.75, "electronic_permittivity": 3.08, "refractive_index_at_589_nm": 1.79, "refractive_index_at_589_nm_by_polarisation": {"across c": 1.8, "along c": 1.78}, "birefringence_at_long_wavelengths": 0.019, "birefringence_at_589_nm": 0.022, "abbe_number": 29, "onset_of_direct_absorption_at_1_per_μm_eV": 4.8, "onset_above_band_gap_eV": 0.0, "onset_of_direct_absorption_at_10_per_μm_eV": 4.88, "direct_absorption_at_589_nm_per_μm": 0, "efficiency_of_an_ideal_solar_cell_0.5_μm_thick_by_direct_absorption_percent": 0.0}, "ground_state": {"method": "r²SCAN+U", "program": "dft", "energy_above_hull_meV_per_atom": 28, "magnetic_order": "antiferromagnetic"}, "notes_on_the_results": {"notes": ["Every transition is moved up by 0.73 eV, which makes the least direct gap 4.80 eV, as in HSE06. That is also its band gap.", "The transition across r²SCAN+U's least direct gap is allowed: its Kane energy 2|p|²/m is 2.06 eV, as a mean over polarisations (2.9 across c and 0.36 along c). That is summed over the 3 transitions within about 0.03 eV of the lowest. Another strong transition lies only 0.13 eV higher, and isn't counted.", "The polarisations' onsets lie close together: their spread, from where one reaches 1 per μm to where all do, is 0.03 eV.", "Up to 12 eV, the mean ε₂, smoothed by 0.1 eV, has peaks of 3.8 at 6.6 eV and 3.1 at 8.7 eV.", "The order of its spins splits polarisations that the given structure makes alike, so the spread of the onsets is unsure, and the birefringence may owe something to that order."]}, "run_times": {"this_property": ["HSE06 single point with band energies (24 atoms, 20 k-points, bands at 6 k-points, spin-polarised): 75 s on 16 vCPUs (Intel Xeon).", "r²SCAN+U single point with independent-particle optics (24 atoms, 128 k-points, 32-point k-mesh for the optics, 214 bands, k·p interpolation between the k-points, spin-polarised): 2.1 min on 16 vCPUs (Intel Xeon).", "r²SCAN+U single point with independent-particle optics (24 atoms, 128 k-points, 1 k-point for the optics, 63 empty bands, spin-polarised): 97 s on 16 vCPUs (Intel Xeon).", "Together these used 80 vCPU-minutes."]}}